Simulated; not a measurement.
{"material": "amorphous Zr₀.₆La₀.₄O₁.₈ on Si₃Ge", "family": "amorphous insulators on silicon, germanium and other cubic channels", "design": {"channel": "Si3Ge", "host": "Zr", "guest": "La", "share": 0.4, "nitrogen": 0}, "what": "one cell of amorphous Zr₀.₆La₀.₄O₁.₈", "formula": "La14Zr21O63", "method": "Quenched from the melt with the learned potential PET-MAD, which also gave the vibrations, and relaxed with its cell in r²SCAN (our DFT code). The gap with vibrations is from one snapshot, so its difference from the gap at rest is noisy. A gap is at Γ. It passes over one filled level for every 20 anions, and up to as many empty ones that are spread over fewer than ten atoms. The optical permittivity is from r²SCAN in VASP.", "check_against_measurements": {"summary": "This method failed its check, against internal photoemission from one group on 12 channels and photoemission from seven groups on silicon. Between channels, a change in the insulator's conduction edge over the channel's valence edge was 0.68 eV off (root mean square), where 0.5 was allowed and predicting no change gives 0.70. A change of insulator was 0.69 eV off for electrons, against 0.64, and 0.87 for holes, against 0.92. Without silica, both were about twice as far off as predicting no change. Against internal photoemission, the conduction edges of insulators other than silica lay 0.5 eV too low on silicon, on average, and 0.5 eV too high on germanium. Barriers for holes were 0.7 eV too high on average, and Al₂O₃'s and HfO₂'s on silicon 0.9 to 2.3 eV too high. Nine of the alloy channels weren't compared, SiGe among them. The channel's gap, which the barrier for electrons subtracts, is unchecked, as are the density, the permittivity and the bonds.", "properties": {}}, "caveats": ["By our own rule, a cell is partly crystallised if its cations' strongest Bragg peak is over half a perfect crystal's. Glassy ones have 0.15 to 0.4 of it, and some lie between.", "The hybrid's gaps of these glasses can miss those of real films by about 2 eV either way. Silica's is 9.9 eV against a measured 8.9 (Afanas'ev and Stesmans, 2000)."], "quench_ps": 14.1, "partly_crystallised": false, "density_g_cm3": 5.639, "optical_permittivity_zz": 4.365, "gap_ev": {"r2scan": 4.047, "hse06": 5.104, "dielectric_dependent_pbe0": 5.674, "dielectric_dependent_pbe0_with_vibrations": 5.438}, "cations": {"La": {"anions_around": 7.286, "median_bond_angstrom": 2.519}, "Zr": {"anions_around": 6.048, "median_bond_angstrom": 2.121}}, "largest_force_left_ev_angstrom": 0.042, "structure_from_learned_potential": {"lattice_angstrom": [[11.306, 0.0, 0.0], [0.0, 11.306, 0.0], [0.0, 0.0, 11.306]], "sites_fractional": [["O", 0.8068, 0.5943, 0.3435], ["O", 0.4944, 0.0648, 0.3632], ["O", 0.8874, 0.7193, 0.5271], ["O", 0.9456, 0.4854, 0.6735], ["La", 0.7049, 0.4091, 0.2917], ["Zr", 0.787, 0.6487, 0.0351], ["O", 0.7565, 0.0158, 0.0043], ["La", 0.8971, 0.132, 0.8723], ["Zr", 0.4986, 0.6866, 0.0869], ["O", 0.442, 0.25, 0.5183], ["O", 0.2751, 0.3184, 0.8507], ["La", 0.9246, 0.6712, 0.7316], ["O", 0.6755, 0.8016, 0.6215], ["O", 0.4722, 0.1865, 0.7541], ["O", 0.9038, 0.9938, 0.2948], ["La", 0.4606, 0.7862, 0.5576], ["O", 0.4919, 0.6733, 0.7348], ["O", 0.0778, 0.1445, 0.1632], ["La", 0.2839, 0.7405, 0.2969], ["Zr", 0.9214, 0.3896, 0.0724], ["O", 0.9289, 0.7206, 0.1174], ["O", 0.9476, 0.5412, 0.9471], ["Zr", 0.1704, 0.1569, 0.0139], ["O", 0.739, 0.4119, 0.8149], ["Zr", 0.0924, 0.9363, 0.7998], ["Zr", 0.6148, 0.5587, 0.7923], ["Zr", 0.62, 0.2771, 0.8223], ["O", 0.5999, 0.774, 0.4005], ["La", 0.6258, 0.1361, 0.5556], ["O", 0.9139, 0.3228, 0.2396], ["O", 0.2652, 0.8855, 0.7418], ["O", 0.6694, 0.7494, 0.1228], ["O", 0.0765, 0.9923, 0.614], ["La", 0.9464, 0.9079, 0.4861], ["Zr", 0.9773, 0.6237, 0.3057], ["Zr", 0.0879, 0.6459, 0.0263], ["Zr", 0.8716, 0.1642, 0.3533], ["O", 0.2896, 0.2669, 0.114], ["Zr", 0.8108, 0.3808, 0.6291], ["O", 0.7935, 0.3093, 0.4574], ["O", 0.063, 0.518, 0.4155], ["Zr", 0.7174, 0.6655, 0.4914], ["Zr", 0.3991, 0.9453, 0.0352], ["La", 0.3935, 0.4119, 0.0022], ["Zr", 0.3489, 0.0628, 0.4744], ["O", 0.087, 0.7573, 0.8724], ["O", 0.2949, 0.0504, 0.9216], ["O", 0.5745, 0.5695, 0.9729], ["O", 0.3144, 0.8996, 0.4321], ["O", 0.2838, 0.0272, 0.143], ["O", 0.2759, 0.133, 0.6333], ["O", 0.644, 0.3111, 0.6406], ["O", 0.4919, 0.4187, 0.8039], ["O", 0.5032, 0.9578, 0.8739], ["O", 0.0565, 0.7783, 0.3391], ["Zr", 0.3814, 0.03, 0.7648], ["La", 0.692, 0.8996, 0.8024], ["O", 0.3733, 0.4632, 0.5936], ["O", 0.7215, 0.5571, 0.6347], ["Zr", 0.3563, 0.3113, 0.6878], ["O", 0.2161, 0.5465, 0.947], ["O", 0.4715, 0.9887, 0.6063], ["O", 0.5571, 0.2639, 0.9951], ["O", 0.0479, 0.516, 0.1662], ["O", 0.0579, 0.0009, 0.9714], ["O", 0.3924, 0.7726, 0.974], ["O", 0.7071, 0.1193, 0.7772], ["O", 0.8053, 0.2617, 0.0083], ["O", 0.4964, 0.3158, 0.2729], ["O", 0.7985, 0.0604, 0.484], ["O", 0.0441, 0.2935, 0.9762], ["O", 0.9145, 0.9096, 0.7701], ["O", 0.9307, 0.2487, 0.6871], ["O", 0.7501, 0.6906, 0.8616], ["O", 0.277, 0.1678, 0.3488], ["O", 0.3991, 0.5797, 0.1728], ["La", 0.1313, 0.3155, 0.2903], ["Zr", 0.4037, 0.1637, 0.2242], ["O", 0.5216, 0.0548, 0.1209], ["O", 0.0314, 0.1864, 0.4413], ["O", 0.7183, 0.1696, 0.2462], ["O", 0.1748, 0.3423, 0.6207], ["La", 0.046, 0.9315, 0.165], ["O", 0.5869, 0.5147, 0.4263], ["Zr", 0.4431, 0.4047, 0.4293], ["La", 0.6274, 0.9171, 0.2648], ["Zr", 0.0863, 0.1736, 0.6183], ["La", 0.2938, 0.6874, 0.8054], ["O", 0.7757, 0.4918, 0.1122], ["O", 0.1744, 0.7634, 0.1237], ["O", 0.452, 0.8376, 0.188], ["O", 0.0977, 0.128, 0.799], ["La", 0.0905, 0.4137, 0.8081], ["O", 0.2993, 0.6626, 0.4862], ["O", 0.1531, 0.5893, 0.6906], ["Zr", 0.6781, 0.1518, 0.0759], ["Zr", 0.2026, 0.5214, 0.532], ["O", 0.2793, 0.4344, 0.3767]]}, "structure_after_r2scan": {"lattice_angstrom": [[11.286, -0.063, -0.208], [-0.063, 11.162, -0.201], [-0.208, -0.201, 11.387]], "sites_fractional": [["O", 0.8039, 0.5934, 0.342], ["O", 0.496, 0.0684, 0.3689], ["O", 0.8911, 0.7202, 0.5256], ["O", 0.9461, 0.4846, 0.678], ["La", 0.6997, 0.4074, 0.2865], ["Zr", 0.7811, 0.649, 0.0344], ["O", 0.7604, 0.007, 0.9953], ["La", 0.8988, 0.1259, 0.8656], ["Zr", 0.5054, 0.6919, 0.0943], ["O", 0.4412, 0.2498, 0.5254], ["O", 0.2784, 0.3197, 0.8491], ["La", 0.9234, 0.6785, 0.7292], ["O", 0.6829, 0.8019, 0.6225], ["O", 0.4744, 0.1894, 0.7611], ["O", 0.8892, 0.9892, 0.2827], ["La", 0.4604, 0.7847, 0.5566], ["O", 0.4999, 0.6871, 0.7383], ["O", 0.0771, 0.1418, 0.1642], ["La", 0.2848, 0.7358, 0.2948], ["Zr", 0.9179, 0.3882, 0.0697], ["O", 0.9307, 0.7221, 0.1125], ["O", 0.9488, 0.5345, 0.9488], ["Zr", 0.1701, 0.1521, 0.0197], ["O", 0.7431, 0.424, 0.8186], ["Zr", 0.1025, 0.9379, 0.7993], ["Zr", 0.6188, 0.5645, 0.7905], ["Zr", 0.629, 0.2844, 0.8314], ["O", 0.6024, 0.7782, 0.4024], ["La", 0.6275, 0.1319, 0.5642], ["O", 0.91, 0.32, 0.2363], ["O", 0.2694, 0.8787, 0.7336], ["O", 0.6771, 0.7576, 0.1307], ["O", 0.0781, 0.9878, 0.6117], ["La", 0.9451, 0.9081, 0.4782], ["Zr", 0.9747, 0.6185, 0.3049], ["Zr", 0.0888, 0.6452, 0.0232], ["Zr", 0.8637, 0.1631, 0.3489], ["O", 0.2897, 0.2719, 0.1195], ["Zr", 0.8091, 0.3827, 0.6276], ["O", 0.786, 0.3049, 0.4556], ["O", 0.0612, 0.5127, 0.4138], ["Zr", 0.7164, 0.6659, 0.4901], ["Zr", 0.3969, 0.9424, 0.0352], ["La", 0.3941, 0.4115, 0.0067], ["Zr", 0.3497, 0.0657, 0.4758], ["O", 0.0929, 0.7591, 0.8748], ["O", 0.2798, 0.0336, 0.9144], ["O", 0.5881, 0.583, 0.9737], ["O", 0.3185, 0.8991, 0.4268], ["O", 0.2856, 0.0361, 0.1362], ["O", 0.2762, 0.1313, 0.6351], ["O", 0.644, 0.3144, 0.6484], ["O", 0.4959, 0.4237, 0.8093], ["O", 0.5012, 0.9647, 0.8843], ["O", 0.053, 0.7772, 0.3363], ["Zr", 0.3819, 0.0324, 0.7676], ["La", 0.6858, 0.896, 0.8054], ["O", 0.3763, 0.469, 0.6007], ["O", 0.7244, 0.5605, 0.6354], ["Zr", 0.3605, 0.3142, 0.6913], ["O", 0.2165, 0.5462, 0.9484], ["O", 0.4718, 0.988, 0.6124], ["O", 0.555, 0.2649, 0.9957], ["O", 0.0495, 0.5152, 0.1668], ["O", 0.0538, 0.0038, 0.9688], ["O", 0.3956, 0.767, 0.9756], ["O", 0.7025, 0.1187, 0.7764], ["O", 0.7941, 0.2605, 0.9929], ["O", 0.4974, 0.3184, 0.2822], ["O", 0.7763, 0.0482, 0.4593], ["O", 0.041, 0.2886, 0.979], ["O", 0.9216, 0.9116, 0.7676], ["O", 0.927, 0.2457, 0.6818], ["O", 0.7554, 0.6959, 0.8618], ["O", 0.2771, 0.1656, 0.3496], ["O", 0.4102, 0.5762, 0.1709], ["La", 0.1292, 0.3133, 0.291], ["Zr", 0.4045, 0.1636, 0.2293], ["O", 0.5212, 0.0559, 0.1246], ["O", 0.0243, 0.1735, 0.4412], ["O", 0.7154, 0.171, 0.2328], ["O", 0.1765, 0.3407, 0.6189], ["La", 0.0294, 0.9262, 0.1556], ["O", 0.5884, 0.5185, 0.431], ["Zr", 0.4457, 0.406, 0.4388], ["La", 0.6378, 0.9295, 0.2776], ["Zr", 0.0857, 0.1714, 0.6179], ["La", 0.2975, 0.6842, 0.8041], ["O", 0.7763, 0.4921, 0.113], ["O", 0.1757, 0.7684, 0.1256], ["O", 0.4504, 0.8415, 0.1896], ["O", 0.0978, 0.1307, 0.7958], ["La", 0.0895, 0.4096, 0.8105], ["O", 0.2943, 0.6635, 0.4886], ["O", 0.1518, 0.5877, 0.6903], ["Zr", 0.6745, 0.1421, 0.0639], ["Zr", 0.2016, 0.5202, 0.5339], ["O", 0.2823, 0.4335, 0.3802]]}, "run_times": ["r²SCAN and HSE06 on the channel's crystal in our DFT code (8 atoms): 120 s on 16 vCPUs (Intel Xeon).", "melt, quench and vibrations of the glass with PET-MAD, 6 runs (98 atoms): 708 to 824 s each on 4 vCPUs (Intel Xeon).", "r²SCAN relaxation of the glass in our DFT code, 6 runs (98 atoms): 171 to 575 s each on 16 vCPUs (AMD EPYC, Intel Xeon).", "levels of the glass in our DFT code, once with HSE06 and twice with dielectric-dependent PBE0, 6 runs (98 atoms): 228 to 655 s each on 16 vCPUs (AMD EPYC, Intel Xeon).", "melt and quench of the insulator on the channel with PET-MAD, 10 runs (216 atoms): 676 to 1,160 s each on 16 vCPUs (AMD EPYC, Intel Xeon).", "r²SCAN relaxation of the stack in our DFT code, 10 runs (216 atoms): 149 to 598 s each on 16 vCPUs (AMD EPYC, Intel Xeon)."]}